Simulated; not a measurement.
{"formula": "ZrRhIn", "space_group": "Pnma", "property": "Bader charges", "method": {"name": "r²SCAN, with Bader's analysis of the density", "program": "our DFT code", "known_error": "In our tests on over 100 crystals, our DFT code's and VASP's mean charges of an element differed by 0.01 e in the median, and by about 0.3 e at most, in perchlorates, where our DFT code's match a calculation with all the electrons."}, "notes": ["A Bader charge is not an oxidation state: in a salt it's usually smaller, and in an alloy it also counts how the atoms share the space.", "Our own script averages the atoms' charges, and gives any maximum of the density on a bond between two like atoms of a non-metal or metalloid to those atoms.", "Electrons between the atoms, as in an electride, count as an atom's unless the density has a maximum there."], "structure": {"cell": {"a": 6.61, "b": 4.462, "c": 7.875}, "sites": [["Zr", "4c", 0.0178, 0.25, 0.1737], ["Rh", "4c", 0.2242, 0.25, 0.8986], ["In", "4c", 0.1427, 0.25, 0.5672]], "relaxed_in": "r²SCAN", "starting_structure": "a calculated one from the Alexandria database"}, "values": {"mean_charges_e": {"Zr": 1.55, "Rh": -1.55, "In": 0.0}, "mean_basin_volumes_Å3": {"Zr": 15.2, "Rh": 23.1, "In": 19.7}}, "ground_state": {"method": "r²SCAN", "program": "our DFT code", "energy_above_hull_meV_per_atom": 50, "magnetic_order": "none"}, "notes_on_the_results": {"notes": ["The remaining notes are on the crystal's structure and ground state.", "Another structure of this formula, one built by analogy with a form of ZrRhGa, in space group P-62m, lies 22 meV per atom below the crystal."]}, "run_times": {"this_property": ["Our DFT code, r²SCAN single point with Bader charges (12 atoms, 400 k-points): 17 s on 16 vCPUs (Intel Xeon)."]}}